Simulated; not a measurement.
{"formula": "AmI2·2H2O", "space_group": "C2/c", "property": "magnetic ordering temperature, exchange couplings and magnons", "method": {"name": "r²SCAN fit to collinear orders' energies, with a classical Monte Carlo", "program": "The DFT code and UppASD 6.0.2", "known_error": "Our tests had too few crystals with such spins to give its error."}, "notes": ["These values belong to the calculated collinear order, which may well not be the real one, and another order would have others.", "The couplings are from the energies of collinear orders, with the relaxed crystal held. 16 runs were made, in cells of up to 36 atoms. The k-meshes have 16 to 36 points.", "The Curie–Weiss temperature is much rougher than an ordering temperature, and can have the wrong sign where couplings compete.", "With the same couplings, quantum spins S would have mean-field and Curie–Weiss temperatures (S + 1)/S times as large as these classical ones.", "The remaining notes are on the crystal's structure and ground state.", "Nearly all the compounds of Am from which the hull is built are copies of like elements' compounds, so a missing competing phase is likelier than usual.", "A partly filled 5f shell has several states in r²SCAN, and a calculation can end in one that is up to 0.1 eV per atom above the lowest, with another gap and another ranking of the magnetic orders. In our tests against measurement, r²SCAN bound trivalent americium too weakly, by about 0.8 eV for each Am atom, and tetravalent by 0.4. So it can make americium divalent where it really isn't.", "The ground state's moments on americium are the spins alone, without the orbital moments that spin–orbit coupling brings. In trivalent americium, the usual kind, the orbital moment cancels the spin, so americium may really have no moment.", "r²SCAN puts the filled 5f levels of americium too high and the empty ones too low, so the real gap may be much wider than r²SCAN's, as it was by 1.5 to 2 eV in our tests of three dioxides.", "With spin–orbit coupling a gap in r²SCAN is usually too narrow, so it needn't be nearer the real one than the gap without.", "r²SCAN can choose the wrong magnetic order, or give one to a crystal that really has none."], "caution": "Some of these results are doubtful; see the notes after them.", "values": {"curie_temperature_K": null}, "structure": {"cell": {"a": 10.215, "b": 7.478, "c": 8.452, "beta": 98.85}, "sites": [["Am", "4e", 0, 0.0981, 0.25], ["O", "8f", 0.0155, 0.1957, 0.9444], ["H", "8f", 0.0641, 0.2647, 0.5939], ["H", "8f", 0.0877, 0.2793, 0.9341], ["I", "8f", 0.2009, 0.4578, 0.3159]], "relaxed_in": "r²SCAN", "starting_structure": "a guess, made by putting other elements into another crystal's structure, with its cell estimated from like compounds, by learned potentials and a fit to DFT's volumes"}, "ground_state": {"method": "r²SCAN", "program": "dft", "energy_above_hull_meV_per_atom": 17, "magnetic_order": "ferromagnetic", "kind_of_order_is_decided_in_this_method": false}, "notes_on_the_results": {"notes": ["Because of the f moments of Am, none of the figures below is given as a value.", "They are fitted to E = −Σ J e·e over pairs of unit vectors, so a positive J favours parallel spins. There are 7 couplings, out to 8.5 Å, which take in those of longer bonds. The fit has no separate term for one bond within that reach, at 8.02 Å, so its coupling is either missing or taken in by others. The fit misses the energies by 0.01 meV per spin, where those energies span 3.7 meV per spin. The spins are Am 7.0 μB, by the orders' net moments. Spin–orbit coupling is left out, and the functional describes the f moments of Am badly, so what follows may be far from the truth.", "The chief couplings in meV, each with the first atom's number of such neighbours: Am–Am −0.25 (2 at 4.47 Å), +0.81 (4 at 6.33 Å), +0.20 (2 at 6.52 Å), +0.05 (2 at 7.35 Å), +0.05 (4 at 7.47 Å), +0.02 (2 at 8.45 Å).", "All of one atom's couplings add up to: Am +3.47 meV.", "This order isn't quite stable in the model, but cooling it in UppASD finds nothing that is lower by a thousandth of its energy.", "In a classical Monte Carlo (UppASD) it orders at 6.8 K, against 13 K in mean field. In one direction its order has next to no stiffness, since its layers or chains are hardly coupled or since couplings cancel, and a lone layer or chain of such spins never quite orders. So the Monte Carlo's figure is only an estimate: the temperature at which the order spreads across the finite sample that was simulated, or across one of its layers. Whether and where the real crystal orders would depend on its anisotropy and on quantum fluctuations, which are left out. The Curie–Weiss temperature is +13 K for these classical spins.", "Magnons, by UppASD's linear spin-wave theory without anisotropy: their band is 2.1 meV wide, and the long waves depend too much on distant couplings to be settled.", "The remaining notes are on the crystal's structure and ground state.", "The magnetic order is undecided, since the lowest states are too close to rank with confidence.", "The gap depends on the order: in r²SCAN and on the same k-points, another state, with opposed spins and no net moment, has a gap that is 0.21 eV wider."]}, "run_times": {"this_property": ["r²SCAN single point, 2 runs (18 atoms, 36 k-points, spin-polarised): 71 s to 1.7 min each on 4 vCPUs (Intel Xeon).", "r²SCAN single point, 14 runs (36 atoms, spin-polarised): from 32 s (16 k-points) to 94 s (18 k-points) on 16 vCPUs, summing to 15 min.", "UppASD, classical Heisenberg Monte Carlo temperature scan with the model's ground state and spin waves (2 spins and 16 couplings per cell, supercells of some thousands of spins): 17 s on 16 vCPUs (Intel Xeon).", "Together these used 4.2 vCPU-hours."]}}